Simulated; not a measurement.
{"formula": "KNiPu2S4", "space_group": "Cmcm", "property": "electric field gradients and quadrupole couplings", "method": {"name": "r²SCAN", "program": "our DFT code", "known_error": "In our tests on 74 crystals, none a known magnet or with a U, 83 quadrupole couplings lay typically 10% from the measured ones, but small ones can be far off, and in four salts with nearly degenerate d orbitals Fe's Mössbauer splittings were mostly 1.6 to 3 times too large."}, "notes": ["The gradients are for atoms at rest. Vzz is the tensor's principal value of largest size. A coupling is the size of eQVzz/h, for the isotope's tabulated quadrupole moment Q (Stone, IAEA, INDC(NDS)-0833, 2021). A site's number counts its element's sites in the structure's order.", "Spin–orbit coupling is left out, which can move the gradients at and beside Pu. In our tests it moved some heavy elements' by next to nothing, and Bi's in Bi₂Se₃ by over half.", "The gradient at Ni is less sure than the known error says. In our repeats of gradients over 0.3 × 10²¹ V/m² that passed our other checks, our DFT code's and VASP's sizes differed by over a quarter at 17 of 48 sites of Ni and 12 of 44 of Ir, against 4% of all others.", "The gradients are those of the magnetic state, whose order, uneven filling of the orbitals or slight distortion can give a site a gradient or an asymmetry that the structure's symmetry forbids. Where it makes a site's atoms differ, the largest is given. An NQR line leaves out the hyperfine field of that order, which would split it.", "The remaining notes are on the crystal's structure and ground state.", "A partly filled 5f shell has several states in r²SCAN, and a calculation can end in one that is up to 0.1 eV per atom above the lowest, with another gap and another ranking of the magnetic orders. In our tests, r²SCAN's volumes for metals with moments on plutonium ran from 6% too small to 10% too large.", "The ground state's moments on plutonium are the spins alone, without the orbital moments that spin–orbit coupling brings. The real moments on plutonium, and their order, may be quite different, and in many such metals they vanish.", "DFT can miss strong correlation in the 5f bands of plutonium, so the real states at the Fermi level may be quite different.", "Without a U, r²SCAN can turn an insulating sulfide or selenide with moments into a metal, as r²SCAN did GaV₄S₈ in our tests, though most such metals had no gap in HSE06 either.", "r²SCAN can give a metal moments that are too large, or that the real one lacks, and can choose the wrong order."], "caution": "Some of these results are doubtful; see the notes after them.", "structure": {"cell": {"a": 3.998, "b": 13.777, "c": 13.634}, "sites": [["K", "4c", 0, 0.1052, 0.25], ["Ni", "4c", 0, 0.8389, 0.25], ["Pu", "8f", 0, 0.3657, 0.0592], ["S", "4a", 0, 0, 0], ["S", "4c", 0, 0.422, 0.25], ["S", "8f", 0, 0.2603, 0.616]], "relaxed_in": "r²SCAN", "starting_structure": "a calculated one from the Alexandria database"}, "values": {"sites": {"K": {"Vzz_1e21_V_per_m2": -0.64, "asymmetry": 0.12, "Vzz_axis": "along b", "isotope": "39K", "quadrupole_coupling_size_MHz": 0.938, "highest_NQR_line_MHz": 0.47}, "Ni": {"Vzz_1e21_V_per_m2": -5.09, "asymmetry": 0.85, "isotope": "61Ni", "quadrupole_coupling_size_MHz": 20.0, "highest_NQR_line_MHz": 11.1}, "Pu": {"Vzz_1e21_V_per_m2": null}, "S1": {"Vzz_1e21_V_per_m2": -0.96, "asymmetry": 0.31, "isotope": "33S", "quadrupole_coupling_size_MHz": 1.6, "highest_NQR_line_MHz": 0.815}, "S2": {"Vzz_1e21_V_per_m2": -4.91, "asymmetry": 0.89, "isotope": "33S", "quadrupole_coupling_size_MHz": 8.25, "highest_NQR_line_MHz": 4.63}, "S3": {"Vzz_1e21_V_per_m2": 3.82, "asymmetry": 0.14, "isotope": "33S", "quadrupole_coupling_size_MHz": 6.41, "highest_NQR_line_MHz": 3.22}}}, "ground_state": {"method": "r²SCAN", "program": "our DFT code", "energy_above_hull_meV_per_atom": 10, "magnetic_order": "ferrimagnetic", "kind_of_order_is_decided_in_this_method": false}, "notes_on_the_results": {"notes": ["In 10²¹ V/m², Vzz comes out as +8.41 (asymmetry 0.79) at Pu. That isn't given as a value, since the f shell may be partly filled, and this calculation can't be relied on for which of its orbitals are filled.", "At Ni, S1, S2 and S3, a coarser mesh of k-points may change the gradient by up to a quarter, or by 0.04 × 10²¹ V/m² where it is small.", "Where the asymmetry is near 1, Vzz's sign and axis say little.", "The remaining notes are on the crystal's structure and ground state.", "The magnetic order is undecided, since the lowest states are too close to rank with confidence.", "Spin–orbit coupling takes the ground state's density of states at the Fermi level from 0.34 to 0.46 per eV per atom."]}, "run_times": {"this_property": ["Our DFT code, r²SCAN single point with electric field gradients, 2 runs (16 atoms, spin-polarised): 83 s (240 k-points) and 6.5 min (576 k-points) on 16 vCPUs (Intel Xeon)."]}}